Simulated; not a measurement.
{"formula": "Au7ZnIn2Sb2", "space_group": "I4/mmm", "property": "Mössbauer parameters", "of": {"nucleus": "197Au"}, "method": {"name": "r²SCAN", "program": "dft", "known_error": "Those of linear gold(I) were 11 to 38% too small, and those of square-planar gold(III) up to 1.9 mm/s off, most of all where the measured one is near zero."}, "notes": ["Spin–orbit coupling is left out, which can move the gradients at and beside Au, In and Sb. In our tests it moved some heavy elements' by next to nothing, and Bi's in Bi₂Se₃ by over half.", "The line was fitted to shifts from −1.47 to +2.45 mm/s, so one outside that range may be further off."], "values": {"sites": {"Au1": {"isomer_shift_mm_per_s": null, "quadrupole_splitting_mm_per_s": -0.77, "Vzz_1e21_V_per_m2": -7.22, "asymmetry": 0, "Vzz_axis": "along c"}, "Au2": {"isomer_shift_mm_per_s": null, "quadrupole_splitting_mm_per_s": -1.65, "Vzz_1e21_V_per_m2": -15.5, "asymmetry": 0, "Vzz_axis": "along c (along its bonds to In and Sb)"}, "Au3": {"isomer_shift_mm_per_s": null, "quadrupole_splitting_mm_per_s": 0.75, "Vzz_1e21_V_per_m2": 6.46, "asymmetry": 0.78, "Vzz_axis": "along c"}}}, "structure": {"cell": {"a": 3.995, "c": 33.272}, "sites": [["Au", "2a", 0, 0, 0], ["Au", "4e", 0, 0, 0.2035], ["Au", "8g", 0, 0.5, 0.0635], ["Zn", "2b", 0, 0, 0.5], ["In", "4e", 0, 0, 0.1234], ["Sb", "4e", 0, 0, 0.2862]], "relaxed_in": "r²SCAN", "starting_structure": "a calculated one from the Alexandria database"}, "ground_state": {"method": "r²SCAN", "program": "dft", "energy_above_hull_meV_per_atom": 76, "magnetic_order": "none"}, "notes_on_the_results": {"notes": ["The parameters are for atoms at rest. Velocities are for the γ ray of 77.3 keV. The splitting has the sign of eQVzz, for the ground level's tabulated quadrupole moment Q of +547 mb (Stone, IAEA, INDC(NDS)-0833, 2021). A site's number counts its element's sites in the structure's order.", "At Au1 the isomer shift comes out as +0.80 mm/s.", "At Au2 the isomer shift comes out as +3.65 mm/s.", "At Au3 the isomer shift comes out as +1.39 mm/s.", "By Löwdin's projections in the DFT code, Au1's d orbitals hold 9.78 electrons, and dxy + dx²−y² − (dxz + dyz)/2 − dz² is +0.01, with z along the axis of Vzz; Au2's d orbitals hold 9.58 electrons, and dxy + dx²−y² − (dxz + dyz)/2 − dz² is +0.04, with z along the axis of Vzz; Au3's d orbitals hold 9.71 electrons, and dxy + dx²−y² − (dxz + dyz)/2 − dz² is 0.00, with z along the axis of Vzz. These counts move charge from anions to cations, so they compare only between sites with like neighbours, and to about 0.03 electron. A positive imbalance makes Vzz more positive, but uneven p orbitals, which aren't counted, often outweigh it.", "The isomer shift is against a source in Pt, from the density at the nucleus by a straight line that is fitted to the measured shifts of 12 sites. It misses those by nearly a fifth of their range, so the shift isn't given as a value."]}, "run_times": {"this_property": ["r²SCAN single point with electric field gradients (12 atoms, 784 k-points): 1.8 min on 4 vCPUs (Intel Xeon).", "r²SCAN single point with electric field gradients on a coarser k-mesh as a check (12 atoms, 324 k-points): 78 s on 4 vCPUs (Intel Xeon).", "r²SCAN single point (12 atoms, 324 k-points): 63 s on 4 vCPUs (Intel Xeon).", "Together these used 17 vCPU-minutes."]}}